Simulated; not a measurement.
{"formula": "RbKTiO3", "space_group": "P2_1/m", "property": "orbital make-up of the electronic states", "method": {"name": "r²SCAN, with Löwdin's projections of the states", "program": "our DFT code", "known_error": "In our tests on 61 crystals, our DFT code and VASP agreed within 0.05 eV on a centre and 1 point on a share nine times in ten, but another choice of orbitals often changes a share by 10 to 60% of itself, and typically moves a centre by 0.1 eV, or by 0.3 for an early metal's d and 0.7 for a metal's p."}, "notes": ["Our DFT code projects the states on free atoms' orbitals, made orthogonal by Löwdin's method, and our own script averages over energy, so counts and shares are approximate.", "A shell's centre is the mean energy of the middle 80% of its filled states, over all its element's atoms, and its marks are the means around their 10% and 90% points. Its count includes its share of the bonds, so a formally empty shell has one too.", "What a shell has below the lowest energy that is counted, as in the 2s bands of N, O and F, is left out, so its count can be short.", "Energies are from the valence-band top, and states are counted down to −12 eV, or −17 for Rb 4p and K 3p. A shell may have gaps between its marks, so its centre is a mean and needn't be a level. Weight in a distant band can pull a mark far out, and the centre too.", "The shares of the highest filled and the lowest empty state are means over any states that are degenerate with them. Those within 0.3 eV can differ, since a flatter band nearby can outweigh that state.", "The rest of the states lies in shells that aren't named, such as most elements' outer s, or in no orbital, as between the atoms. Most metals' empty p shells aren't projected on, so their neighbours' counts and shares take in part of that weight.", "These states are calculated without spin–orbit coupling, which would split Rb 4p.", "The remaining notes are on the crystal's structure and ground state.", "In a wide-gap oxide of Ti, V, Nb, Ta, Mo or W, the gap in r²SCAN is typically 0 to 15% below the measured edge of absorption, by our tests."], "structure": {"cell": {"a": 6.155, "b": 5.481, "c": 6.333, "beta": 110.9}, "sites": [["Rb", "2e", 0.1939, 0.25, 0.0108], ["K", "2e", 0.5208, 0.25, 0.6849], ["Ti", "2e", 0.9224, 0.25, 0.4123], ["O", "2e", 0.6979, 0.25, 0.145], ["O", "4f", 0.1458, 0.0006, 0.4015]], "relaxed_in": "r²SCAN", "starting_structure": "a calculated one from the Alexandria database"}, "values": {"filled_shells": {"Rb 4p": {"electrons_per_atom": 6.0, "centre_eV": -9.61, "lower_mark_eV": -9.9, "upper_mark_eV": -9.4}, "K 3p": {"electrons_per_atom": 6.0, "centre_eV": -12.11, "lower_mark_eV": -12.3, "upper_mark_eV": -12.0}, "Ti 3d": {"electrons_per_atom": 2.1, "centre_eV": -2.21, "lower_mark_eV": -2.9, "upper_mark_eV": -1.3}, "O 2p": {"electrons_per_atom": 5.0, "centre_eV": -1.45, "lower_mark_eV": -2.7, "upper_mark_eV": -0.3}}, "shares_within_0.3_eV_of_the_valence_band_top_percent": {"O 2p": 96, "Ti 3d": 1, "the rest": 3}, "shares_within_0.3_eV_of_the_conduction_band_bottom_percent": {"Ti 3d": 79, "O 2p": 13, "the rest": 8}, "shares_of_the_highest_filled_state_percent": {"O 2p": 97, "Ti 3d": 1, "the rest": 2}, "shares_of_the_lowest_empty_state_percent": {"Ti 3d": 76, "O 2p": 12, "the rest": 12}}, "ground_state": {"method": "r²SCAN", "program": "our DFT code", "energy_above_hull_meV_per_atom": 0, "magnetic_order": "none"}, "notes_on_the_results": {"notes": ["The highest energy at which Rb 4p holds most of the states is −9.34 eV, and the next band begins 6.15 eV above that. The highest energy at which K 3p holds most of the states is −11.94 eV, and the next band begins 2.05 eV above that."]}, "run_times": {"this_property": ["Our DFT code, r²SCAN single point with density of states (12 atoms, 5×5×5 k-mesh, 10×10×10 k-mesh for the density of states): 29 s on 16 vCPUs (Intel Xeon)."]}}